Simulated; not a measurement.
{"formula": "Er2RuIn", "space_group": "P4/mmm", "property": "electric field gradients and quadrupole couplings", "method": {"name": "r²SCAN", "program": "our DFT code", "known_error": "In our tests on 74 crystals, 83 quadrupole couplings of various elements lay typically 10% from the measured ones, and within 25% four times in five, though small ones can be far off."}, "notes": ["The gradients are for atoms at rest. Vzz is the tensor's principal value of largest size. A coupling is the size of eQVzz/h, for the isotope's tabulated quadrupole moment Q (Stone, IAEA, INDC(NDS)-0833, 2021).", "Spin–orbit coupling is left out, which can move the gradients at and beside In. In our tests it moved some heavy elements' by next to nothing, and Bi's in Bi₂Se₃ by over half.", "In our tests on five metals of lanthanides with 4f in the core, each relaxed in both codes, our DFT code's and VASP's gradients at atoms other than the lanthanide and Pt differed by up to a quarter, and small ones and their asymmetries by more.", "Any hyperfine field from the 4f moments of Er is left out.", "The remaining notes are on the crystal's structure and ground state.", "Er is calculated as trivalent, with its 4f electrons held in the core, so their moment and levels are left out. Its PAW file is pslibrary's, regenerated with an added f projector that was set by agreement with VASP."], "caution": "Some of these results are doubtful; see the notes after them.", "structure": {"cell": {"a": 3.426, "c": 7.59}, "sites": [["Er", "2g", 0, 0, 0.2116], ["Ru", "1c", 0.5, 0.5, 0], ["In", "1d", 0.5, 0.5, 0.5]], "relaxed_in": "r²SCAN", "starting_structure": "a measured one from the Crystallography Open Database"}, "values": {"sites": {"Er": {"Vzz_1e21_V_per_m2": null}, "Ru": {"Vzz_1e21_V_per_m2": 5.47, "asymmetry": 0.0, "isotope": "101Ru", "quadrupole_coupling_size_MHz": 60.8, "highest_NQR_line_MHz": 18.3}, "In": {"Vzz_1e21_V_per_m2": -2.55, "asymmetry": 0.0, "Vzz_axis": "along c", "isotope": "115In", "quadrupole_coupling_size_MHz": 47.6, "highest_NQR_line_MHz": 7.93}}}, "ground_state": {"method": "r²SCAN", "program": "our DFT code", "energy_above_hull_meV_per_atom": 0, "magnetic_order_without_4f_moments": "none"}, "notes_on_the_results": {"notes": ["In 10²¹ V/m², Vzz comes out as +3.36 (asymmetry 0.00) at Er. That isn't given as a value, since the 4f electrons are frozen as a round shell, which leaves out their own gradient.", "By Löwdin's projections, In's p orbital along the axis of Vzz holds 0.84 electrons, and the two across it 0.75 each on average. These counts move charge from anions to cations, so they compare only between sites with like neighbours, and to about 0.03 electron. In our tests an imbalance of under 0.2 electron followed the gradient poorly.", "At Ru, a coarser mesh of k-points may change the gradient by up to a quarter, or by 0.04 × 10²¹ V/m² where it is small."]}, "run_times": {"this_property": ["Our DFT code, r²SCAN single point with electric field gradients (4 atoms, 11,520 k-points): 24 s on 16 vCPUs (AMD EPYC).", "Our DFT code, r²SCAN single point with electric field gradients (4 atoms, 4,536 k-points): 29 s on 4 vCPUs (AMD EPYC).", "Our DFT code, r²SCAN single point (4 atoms, 2,352 k-points): 23 s on 4 vCPUs (AMD EPYC).", "Together these used 9.9 vCPU-minutes."]}}